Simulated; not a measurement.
{"formula": "Zr4Cu2O", "space_group": "Fd-3m", "property": "electric field gradients and quadrupole couplings", "method": {"name": "r²SCAN", "program": "dft", "known_error": "In our tests on 74 crystals, none a known magnet or with a U, 83 quadrupole couplings lay typically 10% from the measured ones, but small ones can be far off, and in four salts with nearly degenerate d orbitals Fe's Mössbauer splittings were mostly 1.6 to 3 times too large."}, "notes": ["The gradients are for atoms at rest. Vzz is the tensor's principal value of largest size. A coupling is the size of eQVzz/h, for the isotope's tabulated quadrupole moment Q (Stone, IAEA, INDC(NDS)-0833, 2021). A site's number counts its element's sites in the structure's order.", "The gradients are those of the magnetic state, whose order, uneven filling of the orbitals or slight distortion can give a site a gradient or an asymmetry that the structure's symmetry forbids. Where it makes a site's atoms differ, the largest is given. An NQR line leaves out the hyperfine field of that order, which would split it."], "caution": "Some of these results are doubtful; see the notes after them.", "values": {"sites": {"Zr1": {"Vzz_1e21_V_per_m2": -0.39, "asymmetry": 0.0, "isotope": "91Zr", "quadrupole_coupling_size_MHz": 1.64, "highest_NQR_line_MHz": 0.493}, "Zr2": {"Vzz_1e21_V_per_m2": -0.74, "asymmetry": 0.93, "isotope": "91Zr", "quadrupole_coupling_size_MHz": 3.15, "highest_NQR_line_MHz": 0.843}, "Cu": {"Vzz_1e21_V_per_m2": -0.03}, "O": {"Vzz_1e21_V_per_m2": 0.45, "asymmetry": 0.0, "isotope": "17O", "quadrupole_coupling_size_MHz": 0.276, "highest_NQR_line_MHz": 0.083}}}, "structure": {"origin_choice": 2, "cell": {"a": 12.271}, "sites": [["Zr", "16c", 0, 0, 0], ["Zr", "48f", 0.4424, 0.125, 0.125], ["Cu", "32e", 0.2083, 0.2083, 0.2083], ["O", "16d", 0.5, 0.5, 0.5]], "relaxed_in": "r²SCAN", "starting_structure": "a guess, made by putting other elements into another crystal's structure, and relaxing or resizing it with learned potentials"}, "ground_state": {"method": "r²SCAN", "program": "dft", "energy_above_hull_meV_per_atom": 0, "magnetic_order": "ferromagnetic", "kind_of_order_is_decided_in_this_method": false}, "notes_on_the_results": {"notes": ["At Cu, a coarser mesh of k-points changes the gradient by 19%.", "Among the atoms of Cu, Vzz lies along 4 different directions.", "By Löwdin's projections, Cu's d orbitals hold 9.64 electrons, and dxy + dx²−y² − (dxz + dyz)/2 − dz² is −0.03, with z along the axis of Vzz. These counts move charge from anions to cations, so they compare only between sites with like neighbours, and to about 0.03 electron. A positive imbalance makes Vzz more positive, but uneven p orbitals, which aren't counted, often outweigh it.", "At Zr1, Zr2 and O, a coarser mesh of k-points may change the gradient by up to a quarter, or by 0.04 × 10²¹ V/m² where it is small.", "At Cu the asymmetry comes out as 0.00, with Vzz along ⟨111⟩, and 63Cu's coupling and highest NQR line as 0.177 and 0.088 MHz. Only Vzz is given as a value, and it shows only that the gradient is near zero, since in a metal so small a one may be mostly the k-mesh's noise.", "Where the asymmetry is near 1, Vzz's sign and axis say little.", "The remaining notes are on the crystal's structure and ground state.", "The magnetic order is undecided, since a rougher run with opposed spins, which are slight within the atomic spheres, ended near or below parallel spins and wasn't followed up. DFT often gives a metal weak moments that the real one lacks, so this one's may not be real."]}, "run_times": {"this_property": ["r²SCAN single point with electric field gradients, 2 runs (28 atoms, spin-polarised): 35 s (5×5×5 k-mesh) and 44 s (6×6×6 k-mesh) on 16 vCPUs (AMD EPYC).", "r²SCAN single point (28 atoms, 6×6×6 k-mesh, spin-polarised): 60 s on 16 vCPUs (AMD EPYC).", "Together these used 37 vCPU-minutes."]}}